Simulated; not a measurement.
{"formula": "Sr2MnSnCl8", "space_group": "P2/m", "property": "Mössbauer parameters", "of": {"nucleus": "119Sn"}, "method": {"name": "r²SCAN+rVV10", "program": "dft", "known_error": "In our tests its isomer shifts missed 27 measured ones by 0.12 mm/s on average, and its splittings were typically a quarter off, and too large for tin(II)."}, "notes": ["The parameters are for atoms at rest. Velocities are for the γ ray of 23.87 keV. They are calculated without the U, on the structure and in the magnetic order that r²SCAN+U+rVV10 gave. The splitting has the sign of eQVzz, for the excited level's tabulated quadrupole moment Q of −132 mb (Stone, IAEA, INDC(NDS)-0833, 2021).", "The hyperfine field rests on the calculated magnetic order, leaves out its orbital and dipolar parts, and isn't given as a value. At Sb in Pd₂MnSb it was 15% too large (Phys. Rev. C 13, OSTI 7362589).", "The isomer shift is against CaSnO₃ or SnO₂, from the density at the nucleus by a straight line that is fitted to the measured shifts of 27 sites. How well it ranks similar crystals hasn't been tested.", "Spin–orbit coupling is left out, which can move the gradients at and beside Sn. In our tests it moved some heavy elements' by next to nothing, and Bi's in Bi₂Se₃ by over half.", "The gradients are those of the magnetic state, whose order, uneven filling of the orbitals or slight distortion can give a site a gradient or an asymmetry that the structure's symmetry forbids.", "The remaining notes are on the crystal's structure and ground state.", "In our tests on five chlorides and bromides, the gap in r²SCAN with a U was up to 1.5 eV too narrow.", "r²SCAN+U+rVV10 can choose the wrong magnetic order, or give one to a crystal that really has none."], "caution": "The crystal's structure or ground state is in some doubt; see the notes after the results.", "values": {"sites": {"Sn": {"isomer_shift_mm_per_s": 4.37, "quadrupole_splitting_mm_per_s": -0.38, "Vzz_1e21_V_per_m2": 4.56, "asymmetry": 0.12, "Vzz_axis": "at 88° to its shortest bond (to Cl)", "contact_hyperfine_field_T": null}}}, "structure": {"cell": {"a": 6.28, "b": 8.485, "c": 6.475, "beta": 90.43}, "sites": [["Sr", "2i", 0, 0.2407, 0], ["Mn", "1g", 0.5, 0, 0.5], ["Sn", "1h", 0.5, 0.5, 0.5], ["Cl", "2m", 0.2661, 0, 0.1753], ["Cl", "2n", 0.25, 0.5, 0.1429], ["Cl", "4o", 0.2721, 0.2266, 0.6419]], "relaxed_in": "r²SCAN+U+rVV10 (U = 1.7 eV on Mn)", "starting_structure": "a calculated one from the Alexandria database"}, "ground_state": {"method": "r²SCAN+U+rVV10", "program": "dft", "energy_above_hull_meV_per_atom": 78, "magnetic_order": "antiferromagnetic", "kind_of_order_is_decided_in_this_method": false}, "notes_on_the_results": {"notes": ["At Sn the calculation gives a contact hyperfine field of zero.", "By Löwdin's projections, Sn's valence shell holds 1.95 s and 1.25 p electrons, of which the p orbital along the axis of Vzz holds 0.37 electrons, and the two across it 0.44 each on average. These counts move charge from anions to cations, so they compare only between sites with like neighbours, and to about 0.03 electron. In our tests an imbalance of under 0.2 electron followed the gradient poorly. In a few test crystals an s electron was worth about +3.6 mm/s of shift, and a p electron −0.4.", "The remaining notes are on the crystal's structure and ground state.", "The magnetic order is undecided, since the lowest states are too close to rank with confidence."]}, "run_times": {"this_property": ["r²SCAN+rVV10 single point, 2 runs (24 atoms, spin-polarised): 14 s (16 k-points) and 21 s (54 k-points) on 16 vCPUs.", "r²SCAN+rVV10 single point with electric field gradients (24 atoms, 54 k-points, spin-polarised): 43 s on 16 vCPUs (Intel Xeon).", "r²SCAN+rVV10 single point (24 atoms, 54 k-points, spin-polarised): 47 s on 16 vCPUs (Intel Xeon).", "Together these used 33 vCPU-minutes."]}}